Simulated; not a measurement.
{"film": "Ru", "face": "Ru(0001)", "precursor": "Ru(tmm)(CO)3", "co_reactants": ["O2", "H2"], "abbreviations": {"tmm": "trimethylenemethane, C4H6"}, "about": "A calculated cycle of thermal atomic layer deposition (ALD), in growth on one face of the film itself, so it says nothing of nucleation on another material. Its values are calculated, and use a measurement only where they say so. The precursor and the process may never have been tried, and volatility wasn't calculated. * marks an adsorbed species, (g) a gas and (s) a solid. Formulas show which atoms are joined, and no multiple bonds.", "caveat": "In rev-vdW-DF2's tests of this slab with Cl, CO and an adatom, a finer k-mesh than the energies' moved an energy of adsorption by up to 0.01 eV (0.5%), a wider cell (where the site was the same) by 0.01 eV (0.6%), and more held layers by 0.07 eV (3.3%), where the percentages are of those energies' mean size.", "series": ["Thermal ALD on Ru(0001) with O2 and then H2, in which the metal's precursor changes", "Thermal ALD on Ru(0001) from Ru(tmm)(CO)3, in which the co-reactant changes", "Thermal ALD from Ru(tmm)(CO)3 and O2 and then H2, in which the film or its face changes"], "conditions": "Ru(tmm)(CO)3 at 10 Pa for 2 s, then O2 at 100 Pa for 10 s, then H2 at 100 Pa for 10 s, each followed by 5 s in vacuum.", "method": {"slab": "The slab was cut from the crystal at rev-vdW-DF2's lattice (a = 2.711, c = 4.276 Å), and is 6.4 Å thick, with its lowest 50% of atoms held.", "dft": "Plane-wave PAW DFT in our DFT code. Each adsorbed fragment and each step was calculated alone on a slab about 11 to 14 Å wide. Learned potentials proposed poses and paths, and rev-vdW-DF2 gave the structures and the adsorbates' harmonic vibrations. r²SCAN+rVV10, optB88-vdW and RPBE are single points on those. optB88-vdW is close kin to rev-vdW-DF2, so their agreement shows little. RPBE has no dispersion, and can leave a molecule unbound on those structures, which acts as a false barrier to its landing, so its kinetics means little for bulky precursors.", "network": "The steps were listed by rule: the loss of each ligand, the scissions of small fragments, chosen transfers of H and of ligands, and the ways to volatile products. A step outside that list may be faster. A metal complex or silane that any of our cycles doses is taken only in the pose in which it lands, even where a step makes it on the face. Some have a form that is lower by 0.2 to about 2 eV, so such a step can be far too slow. A larger ligand breaks down only by the one or two routes that a rough search with the learned potential PET-MAD found easiest, and takes H in one order. That choice matters: for one Ru precursor, adding other cycles' carbon fragments cut the growth 7 to 600 times, and the precursor's own deposition thousands of times.", "rates": "Harmonic transition-state theory, on the adsorbates' own modes less a saddle's lowest, with those under 50 cm⁻¹ raised to that, and ideal gases with their full entropy. There's no tunnelling, and equivalent paths count once. Diffusion and a molecule's landing in its adsorbed state are assumed to have no barrier. An atom joins or leaves a solid, with no barrier, as a bare adatom. On a flat face a lone one usually lies well above the solid, so the last ligand may leave more easily at a real step or island. A metal atom can also do so with one of the face's O, as at a kink, and in a further run with one halogen. Either can give etching, which may or may not be real. Where DFT's layers of a compound film's own elements, or of Al or Zn, gather into islands, atoms also pass straight between those and the solids, which can speed etching as well as growth, though a step's values are a lone adatom's. Other atoms first have to leave theirs.", "simulation": "Our own mean-field rate equations, with 15 sites a nm² and nothing fitted to measurements, ran from the clean face for up to 100 cycles. Residues can go on building up for thousands, so even a growth that isn't marked as still changing may later fall, or stop. By-products never return, one with a metal, Si or B but no C or H leaves no faster than its vapour pressure in that functional allows (where it isn't also a reactant, and the calculated solids and 100 Pa of O2 can make it up; RPBE's is often many powers of ten above the others', and can give false etching), and the face keeps its structure. In a cycle, residues stay on top and block the face, and a solid that their chemical potentials favour is only noted. The precursor was also run by itself, on the steps that all its cycles on this face share, and once more with its metal's carbides, nitrides, oxides and phosphides free to grow and one atomic layer of the film within reach. Any carbon of its own can also become graphite, with no barrier, in a third such run, and in no other. In those three its own O, and its N except on a nitride, are crowded as its other fragments are. No other solid has a surface of its own, so the model can miss the growth of an oxide that ends a real window. The cycles ended sooner only where they repeated exactly, or were very slow to integrate. Any others are marked as still changing if their deposit varied by over 5% plus 0.005 atoms a nm² in the last 30, unless they swing. A swing's mean can depend on the time steps. Bare foreign adatoms that are under 1e-20 a site name no solid, unless the face also holds islands of them, or bare carbon chains.", "crowding": "A fragment's binding weakens as in DFT's layers of it, or of one with the same two or more atoms other than H, and steeply beyond the densest, which a small cell can make too sharp for a large ligand. Any other, and NH3, is raised by the layer's spreading pressure times its van der Waals footprint, and if it's volatile by at most its binding. Any attraction in DFT's layers is left out, unless single atoms gather into islands. A gas with a calculated vapour pressure counts as volatile above 1e-4 Pa, a sharp switch that can itself start or stop the growth. Only this cycle's own layers lend their curves, so another cycle on this face may crowd the same fragment differently. A molecule that may lie on top of the layer takes almost no room, so one that evaporates slowly can pile up past a layer. A metal complex's saddle is raised as its reactants are, and any other by the mean of its two sides. There are no hydrogen bonds between unlike species, so NH3 and H2O are hindered too much. In 5678 of our rev-vdW-DF2 calculations of a fragment or a saddle in a layer of another, made after this rule was chosen, the mean rise was 0.52 eV, and 0.80 eV by this rule, whose mean error was 0.50 eV (77% of the rises' mean size). 40% of those layers were of O, CO, Cl or F, and 75% on pure metals. A full layer can jam, since a step's products need their whole size in it, which can give a false lack of growth. Growth can be very sensitive to those sizes: making one residue 7% smaller cut one cycle's a hundredfold, and giving fragments that differ only in H their own sizes, in place of one, moved some onsets by over 200 K, in several functionals alike. The model also assumes that H crowds only H, that bare metal atoms crowd only each other, that a co-reactant's own O, N, halogen, Si, B, Al or Zn species crowd only each other (but for O beside a halide or oxide precursor), and that all the rest crowd each other. In DFT's layers those groups do crowd each other. The assumption stands in for a real layer's defects and for reactions on top of it, so the groups' amounts can add up to more than a real face holds. One further run has a single group. Where a layer was calculated in two cells, and its lone fragment binds more strongly in the wider one than in the narrower, that gain is left out, as is any smaller repulsion."}, "checks_against_measurements": ["This model missed our pass mark against published processes (70% of each outcome right, and temperatures within 50 K, better than guessing their median and 75% in order). So did an earlier version, whose cases guided its changes. It ran at its own doses, on flat faces, and is fitted to no case, but wasn't built blind to any. Growth counted, self-limited or not, at any temperature that the paper tried, unless one foreign solid stayed favoured. The figures are rev-vdW-DF2's. Its new cases are too few for a pass. Of 6 processes that grew the metal, it grew it in 3, but all of those are just old cases with one more dose. In 6 that grew an oxide or a nitride, it grew no metal, but nothing else either. For 7 precursors, its temperatures of decomposition were a mean 219 K from the published ones (42% of the absolute temperature; +162 K with its sign), or 120 K (23%; +40 K) if their carbon can become graphite, against 85 K for guessing their median. Many of the published ones are only upper bounds, and one is disputed. On the old cases, which are no test of the changes, it grew the metal in 19 of the 24 that did (RPBE in 4, and rev-vdW-DF2 in 2 if every adsorbate crowds every other), and wrongly in 3 of the 11 that didn't. It was off by 78 K (16%; +58 K) in 18 lowest reported temperatures of growth, against 47 K for guessing, and by 267 K (50%; +255 K) in 8 of decomposition, or 126 K (24%; +37 K) with graphite, against 86 K. Temperatures outside 50 to 650 °C count as those ends, and without graphite 9 of the 15 precursors didn't decompose below 650 °C. Most of the processes that grew the metal burn the ligands of Ru, Rh or Ir, and none confirms the model's growth from a chloride, or of a silicide or an aluminide.", "Against the tabulated enthalpies of 26 whole reactions of 12 precursors (halides, carbonyls and RuO₄), for each molecule of precursor, the mean absolute error was 1.57 eV (47% of the mean size) in rev-vdW-DF2, 1.59 (47%) in r²SCAN+rVV10, 1.94 (57%) in optB88-vdW and 1.76 (52%) in RPBE. Every one was too far uphill in every method, so the methods' spread doesn't show this error. VASP repeated three of them in all but RPBE, and was a further 0.05 to 0.36 eV uphill (2% to 13% of the error). In rev-vdW-DF2, 93 differences between them of over 0.3 eV (5.1 on average) were 15% off, and 95% had the right sign. So rev-vdW-DF2 missed our pass mark (0.5 eV and 15%). For 3 that burn two precursors' ligands, the mean absolute error was 5.53 eV (8.9% of the mean size) in rev-vdW-DF2, 4.46 (7.1%) in r²SCAN+rVV10, 5.67 (9.1%) in optB88-vdW and 4.88 (7.8%) in RPBE. So rev-vdW-DF2 missed our pass mark (the same).", "Against 15 barriers of small molecules on Ru, Rh, Ir and NiAl, derived from measurements (three are those of functionals that match molecular beams, one of them RPBE), the mean absolute error was 0.41 eV (46% of the mean size) in rev-vdW-DF2, 0.50 (55%) in r²SCAN+rVV10, 0.35 (39%) in optB88-vdW and 0.16 (18%) in RPBE. On average rev-vdW-DF2 put the 7 from the gas 0.56 eV (77%) too low, the 5 splittings on the surface 0.29 eV (31%) too low and the 3 recombinations 0.28 eV (22%) too high. In rev-vdW-DF2, 29 differences between them of over 0.2 eV (0.87 on average) were 58% off, and 86% had the right sign. So rev-vdW-DF2 missed our pass mark (0.2 eV and 25%, with differences under 50% off and 85% right in sign). RPBE met it. Trends between faces are barely tested. No measured case had a halogen, a precursor or a large ligand, or was on Mo or a silicide.", "Against 9 binding energies of H, O and small molecules on Ru, Rh and Ir, derived from measurements, the mean absolute error was 0.33 eV (29% of the mean size) in rev-vdW-DF2, 0.49 (43%) in r²SCAN+rVV10, 0.33 (29%) in optB88-vdW and 0.29 (25%) in RPBE. In rev-vdW-DF2, all of them were too strong. RPBE's error is mostly that of NH₃ and two alkanes, which it binds too weakly or not at all. In rev-vdW-DF2, 7 differences between them of over 0.2 eV (0.61 on average) were 25% off, and 100% had the right sign. So rev-vdW-DF2 missed our pass mark (0.2 eV and 25%, with differences under 50% off and 85% right in sign). Trends between faces are barely tested. No measured case had a halogen, a precursor or a large ligand, or was on Mo or a compound."], "this_network": {"fragments": 73, "steps": {"with a saddle": 128, "with no saddle on their lowest proposed path": 3, "with an estimated top": 3}, "layers": 11}, "how_steps_are_given": "Each functional's list is the reaction energy and the barrier (electronic, in eV), and log10 of the rate constant per second at 200, 300 and 400 °C. All are for the bare face, and count from reactants that lie apart, so crowding changes them. A rate is the constant times each reactant's coverage, and a landing's is for one site at its dose's pressure. The bonds and the prefactor are rev-vdW-DF2's, and the prefactor goes with the electronic barrier at 300 °C. The lists of fastest steps rank only scissions, chosen transfers and desorption, and not additions or most other reverse steps, which may be faster.", "cycle": {"simulation": "rev-vdW-DF2's at 250 °C", "outcome": "self-limited growth", "its last cycle's balance for each Ru atom, to two figures, without traces but with side reactions, which an endless supply of gas can make huge": "Ru(tmm)(CO)3(g) + 5.5 O2(g) → Ru(s) + 4 CO2(g) + 3 CO(g) + 3 H2O(g)", "route": "One closed route along that cycle's net flows, for one unit of Ru. Others run beside it, so its net reaction needn't be the balance. On balance this route takes up no H2.", "net": {"reaction": "Ru(tmm)(CO)3(g) + 11/2 O2(g) → Ru(s) + 4 CO2(g) + 3 CO(g) + 3 H2O(g)", "electronic energy, and free energy at 200, 300 and 400 °C with each gas at 1 bar, in eV": {"rev-vdW-DF2": [-20.76, -23.05, -23.53, -24.0], "r²SCAN+rVV10": [-20.36, -22.64, -23.12, -23.59], "optB88-vdW": [-20.79, -23.08, -23.56, -24.03], "RPBE": [-20.54, -22.83, -23.31, -23.78]}, "agreement": "The functionals agree on the sign at 300 °C, where they differ by up to 0.44 eV, or 2% of its mean size.", "by_other_methods": {"about": "Enthalpy at 298 K, partly from measurement. The gases and the solid's free atoms are in each method, in Gaussians, with rev-vdW-DF2's vibrations. The atoms condense by their elements' measured enthalpies of sublimation (CRC Handbook, 2000), and a compound forms from its elements in rev-vdW-DF2. It has no spin–orbit coupling, whose lowering of a heavy atom would put deposition further downhill. No rate or simulation uses it. Against the tabulated enthalpies of 12 reductions of gaseous halides and oxides by H₂, the mean absolute error was 0.46 eV (20% of the mean size) in ωB97M-V, 0.55 (23%) in ωB97M(2) and 0.35 (15%) in CCSD(T). So ωB97M-V missed our pass mark (0.5 eV and 15%). On the 26 reactions by which the slabs' methods were checked, the mean absolute error was 0.72 eV (21% of the mean size) in ωB97M-V, 0.85 (25%) in ωB97M(2) and 0.32 (9.4%) in CCSD(T). On the 3 that burn ligands, the mean absolute error was 1.68 eV (2.7% of the mean size) in ωB97M-V, 1.68 (2.7%) in ωB97M(2) and 0.32 (2.1%) in CCSD(T) (on the 1 that gave a value). No scored case had Rh or Ir.", "enthalpy_at_25_°C_eV": {"CCSD(T)": -23.11, "ωB97M-V": -23.2, "ωB97M(2)": -22.38}}}, "doses": [{"dose": "Ru(tmm)(CO)3", "sum": "Ru(tmm)(CO)3(g) → Ru(s) + 4/3 CHCC* + 3 CO(g) + 7/3 H2(g)", "steps": [{"step": "Ru(tmm)(CO)3(g) → Ru(tmm)(CO)3*", "rev-vdW-DF2": [-3.4, 0.0, 3.7, 3.7, 3.6], "r²SCAN+rVV10": [-4.0, 0.0, 3.7, 3.7, 3.6], "optB88-vdW": [-3.22, 0.0, 3.7, 3.7, 3.6], "RPBE": [-1.07, 0.0, 3.7, 3.7, 3.6]}, {"step": "Ru(tmm)(CO)3* → Ru(CH2C(CH)CH2)(CO)3* + H*", "rev-vdW-DF2": [-0.92, 0.36, 10.1, 10.5, 10.9], "r²SCAN+rVV10": [-1.0, 0.38, 9.9, 10.4, 10.8], "optB88-vdW": [-0.76, 0.49, 8.8, 9.5, 10.0], "RPBE": [-0.58, 0.59, 7.6, 8.5, 9.2], "bonds_at_the_saddle": "C–H 1.55 Å", "log10_prefactor": 13.7}, {"step": "Ru(CH2C(CH)CH2)(CO)3* → Ru(CO)3* + CH2C(CH)CH2*", "note": "Its top isn't a converged saddle, but is held where a learned potential's was.", "rev-vdW-DF2": [-0.03, 0.51, 7.8, 8.9, 9.6], "r²SCAN+rVV10": [-0.03, 0.59, 7.0, 8.2, 9.0], "optB88-vdW": [-0.05, 0.41, 8.9, 9.8, 10.4], "RPBE": [-0.11, 0.17, 11.4, 11.8, 12.1], "log10_prefactor": 13.4}, {"step": "Ru(CO)3* → Ru(CO)2* + CO*", "note": "Its top isn't a converged saddle, but is held where a learned potential's was.", "rev-vdW-DF2": [-0.11, 0.21, 11.0, 11.3, 11.6], "r²SCAN+rVV10": [-0.18, 0.24, 10.7, 11.1, 11.4], "optB88-vdW": [-0.08, 0.23, 10.8, 11.2, 11.5], "RPBE": [-0.05, 0.26, 10.4, 10.9, 11.2], "log10_prefactor": 13.2}, {"step": "CH2C(CH)CH2* → CH2C(C)CH2* + H*", "rev-vdW-DF2": [-0.33, 0.27, 11.1, 11.5, 11.8], "r²SCAN+rVV10": [-0.38, 0.26, 11.2, 11.6, 11.8], "optB88-vdW": [-0.29, 0.3, 10.7, 11.2, 11.5], "RPBE": [-0.29, 0.3, 10.7, 11.2, 11.5], "bonds_at_the_saddle": "C–H 1.59 Å", "log10_prefactor": 13.8}, {"step": "CH2C(C)CH2* → CH2C(C)CH* + H*", "rev-vdW-DF2": [0.1, 0.64, 7.6, 8.6, 9.3], "r²SCAN+rVV10": [0.06, 0.63, 7.7, 8.7, 9.4], "optB88-vdW": [0.21, 0.74, 6.5, 7.7, 8.5], "RPBE": [0.19, 0.72, 6.8, 7.9, 8.7], "bonds_at_the_saddle": "C–H 1.65 Å", "log10_prefactor": 14.2}, {"step": "CH2C(C)CH* → CH2CC* + CH*", "rev-vdW-DF2": [-0.5, 0.8, 5.6, 7.0, 8.0], "r²SCAN+rVV10": [-0.6, 0.85, 5.0, 6.5, 7.6], "optB88-vdW": [-0.48, 0.77, 5.9, 7.2, 8.2], "RPBE": [-0.49, 0.66, 7.0, 8.2, 9.0], "bonds_at_the_saddle": "C–C 1.87 Å", "log10_prefactor": 14.0}, {"step": "Ru(CO)2* → Ru(CO)* + CO*", "rev-vdW-DF2": [0.18, 0.41, 9.1, 9.9, 10.5], "r²SCAN+rVV10": [0.25, 0.51, 8.0, 9.0, 9.7], "optB88-vdW": [0.07, 0.33, 10.0, 10.6, 11.1], "RPBE": [-0.23, 0.13, 12.1, 12.4, 12.6], "bonds_at_the_saddle": "Ru–O 3.27 Å", "log10_prefactor": 13.5}, {"step": "CH2CC* → CHCC* + H*", "rev-vdW-DF2": [-0.01, 0.69, 6.7, 7.8, 8.6], "r²SCAN+rVV10": [-0.09, 0.67, 7.0, 8.0, 8.8], "optB88-vdW": [0.07, 0.77, 5.9, 7.1, 8.0], "RPBE": [0.12, 0.8, 5.5, 6.8, 7.8], "bonds_at_the_saddle": "C–H 1.55 Å", "log10_prefactor": 13.9}, {"step": "Ru(CO)* → Ru* + CO*", "rev-vdW-DF2": [-0.19, 0.27, 10.0, 10.5, 10.9], "r²SCAN+rVV10": [-0.21, 0.27, 9.9, 10.5, 10.8], "optB88-vdW": [-0.22, 0.26, 10.1, 10.5, 10.9], "RPBE": [-0.22, 0.31, 9.6, 10.2, 10.6], "bonds_at_the_saddle": "Ru–C 2.84 Å", "log10_prefactor": 12.9}, {"step": "CO* → CO(g)", "times": "3", "rev-vdW-DF2": [2.03, 2.03, -5.3, -1.7, 0.8], "r²SCAN+rVV10": [2.22, 2.22, -7.3, -3.4, -0.6], "optB88-vdW": [1.99, 1.99, -4.8, -1.3, 1.1], "RPBE": [1.65, 1.65, -1.2, 1.7, 3.7], "log10_prefactor": 16.2}, {"step": "2 CH* → C2H2*", "times": "1/3", "rev-vdW-DF2": [0.42, 1.22, -0.2, 2.1, 3.7], "r²SCAN+rVV10": [0.53, 1.34, -1.6, 1.0, 2.7], "optB88-vdW": [0.45, 1.23, -0.4, 2.0, 3.6], "RPBE": [0.38, 1.17, 0.3, 2.5, 4.1], "bonds_at_the_saddle": "C–C 2.09 Å", "log10_prefactor": 12.8}, {"step": "C2H2* → CHC* + H*", "times": "1/3", "rev-vdW-DF2": [-0.07, 0.68, 7.3, 8.3, 9.1], "r²SCAN+rVV10": [-0.15, 0.65, 7.6, 8.6, 9.4], "optB88-vdW": [-0.02, 0.73, 6.7, 7.9, 8.8], "RPBE": [-0.01, 0.74, 6.6, 7.8, 8.7], "bonds_at_the_saddle": "C–H 1.59 Å", "log10_prefactor": 14.3}, {"step": "CHC* → C2* + H*", "times": "1/3", "rev-vdW-DF2": [0.48, 1.31, 0.7, 2.9, 4.5], "r²SCAN+rVV10": [0.42, 1.31, 0.7, 2.9, 4.5], "optB88-vdW": [0.52, 1.35, 0.3, 2.6, 4.2], "RPBE": [0.55, 1.37, 0.0, 2.4, 4.0], "bonds_at_the_saddle": "C–H 1.60 Å", "log10_prefactor": 14.4}, {"step": "C2* + CH* → CHCC*", "times": "1/3", "rev-vdW-DF2": [0.22, 1.22, -0.2, 2.1, 3.7], "r²SCAN+rVV10": [0.32, 1.34, -1.4, 1.1, 2.8], "optB88-vdW": [0.2, 1.21, 0.0, 2.2, 3.8], "RPBE": [0.18, 1.19, 0.1, 2.3, 3.9], "bonds_at_the_saddle": "C–C 2.40 Å", "log10_prefactor": 12.8}, {"step": "2 H* → H2*, with no saddle by assumption", "times": "7/3", "note": "Many starts of H2* fell apart as they relaxed on the learned potential PET-MAD, so the simulation lets it split and rejoin with no saddle, beside any path that has one. DFT didn't test that.", "reaction_energy_eV": {"rev-vdW-DF2": 0.71, "r²SCAN+rVV10": 0.77, "optB88-vdW": 0.67, "RPBE": 0.66}}, {"step": "H2* → H2(g)", "times": "7/3", "rev-vdW-DF2": [0.52, 0.52, 9.1, 9.9, 10.5], "r²SCAN+rVV10": [0.69, 0.69, 7.3, 8.5, 9.3], "optB88-vdW": [0.44, 0.44, 9.9, 10.6, 11.1], "RPBE": [0.28, 0.28, 11.6, 12.0, 12.3], "log10_prefactor": 14.5}, {"step": "Ru* → Ru(s)", "reaction_energy_eV": {"rev-vdW-DF2": -1.34, "r²SCAN+rVV10": -1.37, "optB88-vdW": -1.26, "RPBE": -1.24}}]}, {"dose": "O2", "sum": "4/3 CHCC* + 11/2 O2(g) → 4 CO2(g) + 2/3 H2(g) + 3 O*", "steps": [{"step": "CHCC* → C2* + CH*", "times": "4/3", "rev-vdW-DF2": [-0.22, 1.0, 2.4, 4.2, 5.4], "r²SCAN+rVV10": [-0.32, 1.02, 2.2, 4.0, 5.3], "optB88-vdW": [-0.2, 1.01, 2.3, 4.1, 5.4], "RPBE": [-0.18, 1.01, 2.3, 4.1, 5.4], "bonds_at_the_saddle": "C–C 2.40 Å", "log10_prefactor": 13.0}, {"step": "O2(g) → O2*", "times": "11/2", "rev-vdW-DF2": [-1.0, 0.0, 5.2, 5.1, 5.1], "r²SCAN+rVV10": [-0.82, 0.0, 5.2, 5.1, 5.1], "optB88-vdW": [-1.02, 0.0, 5.2, 5.1, 5.1], "RPBE": [-0.36, 0.0, 5.2, 5.0, 4.7]}, {"step": "O2* → 2 O*, with no saddle by assumption", "times": "11/2", "note": "Many starts of O2* fell apart as they relaxed on the learned potential PET-MAD, so the simulation lets it split and rejoin with no saddle, beside any path that has one. DFT didn't test that.", "reaction_energy_eV": {"rev-vdW-DF2": -5.12, "r²SCAN+rVV10": -5.59, "optB88-vdW": -5.11, "RPBE": -4.73}}, {"step": "C2* + O* → CCO*", "times": "4/3", "rev-vdW-DF2": [0.15, 2.1, -9.1, -5.2, -2.5], "r²SCAN+rVV10": [0.38, 2.34, -11.6, -7.3, -4.2], "optB88-vdW": [0.06, 2.11, -9.2, -5.3, -2.5], "RPBE": [-0.3, 2.02, -8.3, -4.5, -1.9], "bonds_at_the_saddle": "C–O 1.78 Å", "log10_prefactor": 13.3}, {"step": "CCO* → CO* + C*", "times": "4/3", "rev-vdW-DF2": [-0.63, 0.38, 9.0, 9.6, 10.0], "r²SCAN+rVV10": [-0.81, 0.31, 9.7, 10.2, 10.6], "optB88-vdW": [-0.62, 0.43, 8.4, 9.2, 9.7], "RPBE": [-0.59, 0.44, 8.4, 9.1, 9.6], "bonds_at_the_saddle": "C–C 1.76 Å", "log10_prefactor": 13.0}, {"step": "CH* → C* + H*", "times": "4/3", "rev-vdW-DF2": [0.05, 0.84, 5.2, 6.6, 7.6], "r²SCAN+rVV10": [-0.04, 0.82, 5.4, 6.8, 7.8], "optB88-vdW": [0.11, 0.9, 4.6, 6.1, 7.2], "RPBE": [0.12, 0.9, 4.7, 6.2, 7.2], "bonds_at_the_saddle": "C–H 1.62 Å", "log10_prefactor": 14.1}, {"step": "C* + O* → CO*", "times": "8/3", "rev-vdW-DF2": [0.25, 2.28, -10.4, -6.1, -3.2], "r²SCAN+rVV10": [0.44, 2.51, -12.7, -8.1, -4.8], "optB88-vdW": [0.18, 2.3, -10.6, -6.3, -3.3], "RPBE": [-0.21, 2.21, -9.6, -5.5, -2.6], "bonds_at_the_saddle": "C–O 1.77 Å", "log10_prefactor": 13.9}, {"step": "CO* + O* → CO2*", "times": "4", "rev-vdW-DF2": [1.39, 1.67, -4.9, -1.8, 0.4], "r²SCAN+rVV10": [1.45, 1.85, -6.7, -3.3, -0.9], "optB88-vdW": [1.46, 1.68, -5.0, -1.9, 0.3], "RPBE": [1.5, 1.68, -4.9, -1.8, 0.3], "bonds_at_the_saddle": "O–C 1.69 Å", "log10_prefactor": 12.9}, {"step": "CO2* → CO2(g)", "times": "4", "rev-vdW-DF2": [0.5, 0.5, 10.9, 11.8, 12.4], "r²SCAN+rVV10": [0.74, 0.74, 8.3, 9.7, 10.6], "optB88-vdW": [0.45, 0.45, 11.4, 12.2, 12.8], "RPBE": [-0.37, 0.0, 13.0, 13.1, 13.1], "log10_prefactor": 16.2}, {"step": "2 H* → H2*, with no saddle by assumption", "times": "2/3", "values": "as above"}, {"step": "H2* → H2(g)", "times": "2/3", "values": "as above"}]}, {"dose": "H2", "sum": "3 H2(g) + 3 O* → 3 H2O(g)", "steps": [{"step": "H2(g) → H2*", "times": "3", "rev-vdW-DF2": [-0.52, 0.0, 5.8, 5.7, 5.7], "r²SCAN+rVV10": [-0.69, 0.0, 5.8, 5.7, 5.7], "optB88-vdW": [-0.44, 0.0, 5.8, 5.7, 5.7], "RPBE": [-0.28, 0.0, 5.8, 5.7, 5.7]}, {"step": "H2* → 2 H*, with no saddle by assumption", "times": "3", "note": "Many starts of H2* fell apart as they relaxed on the learned potential PET-MAD, so the simulation lets it split and rejoin with no saddle, beside any path that has one. DFT didn't test that.", "reaction_energy_eV": {"rev-vdW-DF2": -0.71, "r²SCAN+rVV10": -0.77, "optB88-vdW": -0.67, "RPBE": -0.66}}, {"step": "H* + O* → OH*", "times": "6", "rev-vdW-DF2": [0.73, 1.64, -3.7, -0.7, 1.5], "r²SCAN+rVV10": [0.81, 1.77, -5.1, -1.8, 0.5], "optB88-vdW": [0.7, 1.64, -3.7, -0.7, 1.5], "RPBE": [0.67, 1.62, -3.5, -0.5, 1.6], "bonds_at_the_saddle": "O–H 1.33 Å", "log10_prefactor": 13.8}, {"step": "2 OH* → H2O* + O*", "times": "3", "rev-vdW-DF2": [-0.2, 0.33, 9.9, 10.3, 10.6], "r²SCAN+rVV10": [-0.18, 0.43, 8.9, 9.5, 10.0], "optB88-vdW": [-0.21, 0.33, 9.9, 10.4, 10.7], "RPBE": [-0.39, 0.18, 11.5, 11.7, 11.8], "bonds_at_the_saddle": "O–H 1.30 Å, H–O 1.16 Å", "log10_prefactor": 13.3}, {"step": "H2O* → H2O(g)", "times": "3", "rev-vdW-DF2": [0.61, 0.61, 9.0, 9.9, 10.6], "r²SCAN+rVV10": [0.74, 0.74, 7.6, 8.8, 9.6], "optB88-vdW": [0.61, 0.61, 9.0, 10.0, 10.6], "RPBE": [0.17, 0.17, 13.0, 13.1, 13.1], "log10_prefactor": 15.3}]}]}, "competing_reactions": {"fastest_steps_of_each_reactant_and_ligand": {"Ru(tmm)(CO)3*": [{"step": "Ru(tmm)(CO)3* → Ru(CH2C(CH)CH2)(CO)3* + H*", "values": "as above"}, {"step": "Ru(tmm)(CO)3* → Ru(tmm)(CO)2* + CO*", "rev-vdW-DF2": [-0.79, 0.26, 9.1, 9.7, 10.1], "r²SCAN+rVV10": [-0.8, 0.28, 8.9, 9.4, 9.9], "optB88-vdW": [-0.86, 0.24, 9.4, 9.9, 10.2], "RPBE": [-0.97, 0.3, 8.7, 9.3, 9.8], "bonds_at_the_saddle": "Ru–C 2.22 Å", "log10_prefactor": 11.9}, {"step": "Ru(tmm)(CO)3* → Ru(CO)3* + tmm*", "note": "Its top is the highest of several saddles.", "rev-vdW-DF2": [-1.14, 0.41, 8.4, 9.1, 9.6], "r²SCAN+rVV10": [-1.18, 0.39, 8.6, 9.3, 9.7], "optB88-vdW": [-1.15, 0.49, 7.6, 8.4, 9.0], "RPBE": [-1.01, 0.68, 5.6, 6.8, 7.6], "bonds_at_the_saddle": "Ru–C 2.17 Å", "log10_prefactor": 12.7}, {"step": "Ru(tmm)(CO)3* → Ru(tmm)(CO)3(g)", "rev-vdW-DF2": [3.4, 3.4, -18.3, -12.0, -7.5], "r²SCAN+rVV10": [4.0, 4.0, -24.7, -17.2, -12.0], "optB88-vdW": [3.22, 3.22, -16.4, -10.3, -6.1], "RPBE": [1.07, 1.07, 6.5, 8.5, 9.9], "log10_prefactor": 17.9}], "O2*": [{"step": "O2* → 2 O*", "note": "Its lowest proposed path had no saddle. Any further barrier is the height of a pose on that path over the lowest one.", "rev-vdW-DF2": [-5.12, 0.0, 13.0, 13.1, 13.1], "r²SCAN+rVV10": [-5.59, 0.0, 13.0, 13.1, 13.1], "optB88-vdW": [-5.11, 0.0, 13.0, 13.1, 13.1], "RPBE": [-4.73, 0.0, 13.0, 13.1, 13.1], "log10_prefactor": 13.1}, {"step": "O2* → O2(g)", "rev-vdW-DF2": [1.0, 1.0, 5.8, 7.5, 8.7], "r²SCAN+rVV10": [0.82, 0.82, 7.7, 9.1, 10.1], "optB88-vdW": [1.02, 1.02, 5.5, 7.3, 8.5], "RPBE": [0.36, 0.36, 12.6, 13.1, 13.1], "log10_prefactor": 16.3}], "H2*": [{"step": "H2* → 2 H*", "rev-vdW-DF2": [-0.71, 0.04, 13.0, 13.1, 13.1], "r²SCAN+rVV10": [-0.77, 0.02, 13.0, 13.1, 13.1], "optB88-vdW": [-0.67, 0.05, 13.0, 13.1, 13.1], "RPBE": [-0.66, 0.04, 13.0, 13.1, 13.1], "bonds_at_the_saddle": "H–H 1.18 Å", "log10_prefactor": 13.4}, {"step": "H2* → H2(g)", "values": "as above"}], "tmm*": [{"step": "tmm* → CH2C(CH)CH2* + H*", "rev-vdW-DF2": [0.2, 0.77, 6.4, 7.6, 8.4], "r²SCAN+rVV10": [0.14, 0.75, 6.6, 7.7, 8.5], "optB88-vdW": [0.34, 0.91, 5.0, 6.4, 7.4], "RPBE": [0.33, 0.88, 5.2, 6.6, 7.6], "bonds_at_the_saddle": "C–H 1.60 Å", "log10_prefactor": 14.4}, {"step": "tmm* + O* → CH2C(CH)CH2* + OH*", "rev-vdW-DF2": [0.93, 1.88, -5.0, -1.8, 0.5], "r²SCAN+rVV10": [0.95, 1.96, -5.8, -2.5, -0.1], "optB88-vdW": [1.04, 2.02, -6.5, -3.0, -0.6], "RPBE": [0.99, 1.97, -6.0, -2.6, -0.2], "bonds_at_the_saddle": "C–H 1.50 Å, H–O 1.24 Å", "log10_prefactor": 14.8}], "CO*": [{"step": "CO* → CO(g)", "values": "as above"}, {"step": "CO* → C* + O*", "rev-vdW-DF2": [-0.25, 2.03, -8.7, -5.1, -2.5], "r²SCAN+rVV10": [-0.44, 2.07, -9.1, -5.4, -2.8], "optB88-vdW": [-0.18, 2.13, -9.8, -5.9, -3.2], "RPBE": [0.21, 2.42, -12.9, -8.5, -5.4], "bonds_at_the_saddle": "C–O 1.77 Å", "log10_prefactor": 12.8}]}, "the_precursor_alone": {"about": "One dose and purge of the precursor on the clean face at 400 °C, in rev-vdW-DF2's simulation.", "gases_given_off_less_taken_up_per_nm2": {"CO(g)": 13, "H2(g)": 10, "Ru(tmm)(CO)3(g)": -4.3, "C2H2(g)": 2.2, "CH3CCH(g)": 0.023}, "left_on_each_nm2": {"C2*": 5.3, "CHC*": 0.43, "CH2CC*": 0.36, "CH*": 0.33, "C*": 0.052}, "one_of_its_routes": "Ru(tmm)(CO)3(g) → Ru(s) + C2H2(g) + 3 CO(g) + 2 H2(g) + C2*", "steps": [{"step": "Ru(tmm)(CO)3(g) → Ru(tmm)(CO)3*", "values": "as above"}, {"step": "Ru(tmm)(CO)3* → Ru(CH2C(CH)CH2)(CO)3* + H*", "values": "as above"}, {"step": "Ru(CH2C(CH)CH2)(CO)3* → Ru(CO)3* + CH2C(CH)CH2*", "values": "as above"}, {"step": "Ru(CO)3* → Ru(CO)2* + CO*", "values": "as above"}, {"step": "CH2C(CH)CH2* → CH2C(C)CH2* + H*", "values": "as above"}, {"step": "CH2C(C)CH2* → CH2C(C)CH* + H*", "values": "as above"}, {"step": "CH2C(C)CH* → CH2CC* + CH*", "values": "as above"}, {"step": "Ru(CO)2* → Ru(CO)* + CO*", "values": "as above"}, {"step": "CH2CC* → CH2C* + C*", "rev-vdW-DF2": [-0.57, 1.02, 2.2, 4.1, 5.4], "r²SCAN+rVV10": [-0.69, 1.01, 2.3, 4.1, 5.4], "optB88-vdW": [-0.57, 1.03, 2.1, 4.0, 5.3], "RPBE": [-0.53, 1.03, 2.1, 4.0, 5.3], "bonds_at_the_saddle": "C–C 2.02 Å", "log10_prefactor": 13.1}, {"step": "Ru(CO)* → Ru* + CO*", "values": "as above"}, {"step": "CH2C* → CHC* + H*", "rev-vdW-DF2": [-0.1, 0.81, 6.2, 7.5, 8.4], "r²SCAN+rVV10": [-0.18, 0.77, 6.6, 7.8, 8.7], "optB88-vdW": [0.03, 0.94, 4.8, 6.3, 7.4], "RPBE": [0.05, 0.93, 4.9, 6.4, 7.4], "bonds_at_the_saddle": "C–H 1.48 Å", "log10_prefactor": 14.6}, {"step": "CHC* → C2* + H*", "values": "as above"}, {"step": "CO* → CO(g)", "times": "3", "values": "as above"}, {"step": "C* + H* → CH*", "rev-vdW-DF2": [-0.05, 0.79, 4.9, 6.4, 7.5], "r²SCAN+rVV10": [0.04, 0.86, 4.2, 5.8, 7.0], "optB88-vdW": [-0.11, 0.79, 5.0, 6.4, 7.5], "RPBE": [-0.12, 0.78, 5.1, 6.6, 7.6], "bonds_at_the_saddle": "C–H 1.62 Å", "log10_prefactor": 13.4}, {"step": "2 CH* → C2H2*", "values": "as above"}, {"step": "C2H2* → C2H2(g)", "rev-vdW-DF2": [3.22, 3.22, -17.1, -11.2, -7.1], "r²SCAN+rVV10": [3.5, 3.5, -20.1, -13.7, -9.2], "optB88-vdW": [3.0, 3.0, -14.8, -9.3, -5.5], "RPBE": [2.42, 2.42, -8.7, -4.2, -1.1], "log10_prefactor": 17.1}, {"step": "2 H* → H2*, with no saddle by assumption", "times": "2", "values": "as above"}, {"step": "H2* → H2(g)", "times": "2", "values": "as above"}, {"step": "Ru* → Ru(s)", "values": "as above"}]}, "by_thermodynamics": {"about": "Each reactant's most favourable overall reaction by itself or with the film, whatever its rate, among the calculated solids and this network's gases, by rev-vdW-DF2's free energy at 300 °C.", "Ru(tmm)(CO)3": {"reaction": "Ru(tmm)(CO)3(g) → Ru(s) + 4 C(s) + 3/2 CO2(g) + 3/2 CH4(g)", "electronic energy, and free energy at 200, 300 and 400 °C with each gas at 1 bar, in eV": {"rev-vdW-DF2": [-3.36, -4.34, -4.53, -4.72], "r²SCAN+rVV10": [-3.42, -4.4, -4.59, -4.78], "optB88-vdW": [-3.28, -4.26, -4.45, -4.64], "RPBE": [-2.65, -3.63, -3.83, -4.01]}, "agreement": "The functionals agree on the sign at 300 °C, where they differ by up to 0.76 eV, or 17% of its mean size."}, "O2": {"reaction": "Ru(s) + O2(g) → RuO2(s)", "electronic energy, and free energy at 200, 300 and 400 °C with each gas at 1 bar, in eV": {"rev-vdW-DF2": [-3.52, -2.56, -2.37, -2.18], "r²SCAN+rVV10": [-3.73, -2.77, -2.58, -2.4], "optB88-vdW": [-3.79, -2.83, -2.64, -2.45], "RPBE": [-2.5, -1.54, -1.35, -1.16]}, "agreement": "The functionals agree on the sign at 300 °C, where they differ by up to 1.29 eV, or 58% of its mean size."}, "H2": "none"}, "decomposition_in_the_gas": {"method": "Single points in Gaussian bases in our DFT code, on PBE0-D3(BJ) structures, for the single steps that a search with the learned potential OrbMol-v2 found likeliest. Saddles have transition-state theory's rates, and bonds that break without one a ceiling, from rejoining at every collision. The rates are for 10 Pa of the vapour in 100 Pa of N2, and are forward ones alone, so less is lost where the products rejoin. Surfaces, chains and routes of several steps aren't counted, and can be far faster. Against 5 measured rates of silanes' and aluminium alkyls' eliminations at high pressure, the rates were off by a mean factor of 18.1 in ωB97M-V, 19.8 in PBE0-D3(BJ) and 86.0 in r²SCAN-D4. As free-energy barriers, in ωB97M-V, 8 differences between them of over 0.2 eV (0.68 on average) were 29% off, and 100% had the right sign. So ωB97M-V missed our pass mark (tenfold, with differences under 50% off and 85% right in sign). No transition metal's rate was checked, nor the slowing at low pressure. These rates aren't in the simulation.", "Ru(tmm)(CO)3": {"fastest_at_400_°C": "Ru(tmm)(CO)3 → Ru(tmm)(CO)2 + CO", "log10 of a ceiling on the calculated channels' forward rate per second at 200, 300 and 400 °C": {"ωB97M-V": [-0.9, 2.5, 4.6], "PBE0-D3(BJ)": [-3.2, 0.6, 3.2], "r²SCAN-D4": [-3.7, 0.2, 2.9], "ωB97M(2)": [-2.6, 1.1, 3.6], "CCSD(T)": [-1.5, 2.0, 4.3]}}, "O2": {"fastest_at_400_°C": "O2 → 2 O", "log10 of a ceiling on the calculated channels' forward rate per second at 200, 300 and 400 °C": {"ωB97M-V": [-48.3, -38.7, -32.0], "PBE0-D3(BJ)": [-49.1, -39.4, -32.5], "r²SCAN-D4": [-51.4, -41.2, -34.1], "ωB97M(2)": [-47.9, -38.4, -31.7], "CCSD(T)": [-45.8, -36.6, -30.2]}}, "H2": {"fastest_at_400_°C": "H2 → 2 H", "log10 of a ceiling on the calculated channels' forward rate per second at 200, 300 and 400 °C": {"ωB97M-V": [-39.8, -31.6, -25.8], "PBE0-D3(BJ)": [-38.0, -30.1, -24.5], "r²SCAN-D4": [-39.4, -31.3, -25.6], "ωB97M(2)": [-39.8, -31.6, -25.8], "CCSD(T)": [-40.2, -31.9, -26.1]}}}}, "simulated_growth": {"about": "Simulated every 25 °C. Growth is the metal's atoms a nm² in the last cycle, and counts from 0.15. It's unlimited, as in chemical vapour deposition, if it's over 30 or if a dose of the precursor by itself still deposits over a quarter as much after 200 to 1,900 s of it, on the shared steps, which lack any traps or routes that this cycle's add. That deposit may then still be changing, by tenfold or more. What one reactant deposits otherwise is named at about that share, and etching is a net loss of the metal. Such rates assume an endless supply of gas. Self-limited growth needn't be saturated, since the cycle may clear the residues that stop a reactant by itself. A window is where growth is self-limited, the metal's share of the deposit is within 9 at.% of the film's, the precursor doesn't go on depositing with its residues, and no foreign solid is named. One is named only if it's favoured at the end of every dose (in unlimited growth, of the precursor's), among the elements and the incomplete set of compounds, nearly all binary, that were calculated. The face also has to hold over one atom a nm² of each of its foreign elements, even if only in whole ligands, so a solid may be favoured within a window too. Of several, the one that gains most for each of its atoms is named, though another may be more stable. All four functionals put every checked deposition from a halide, a carbonyl or RuO4 too far uphill, by about half of its enthalpy's mean size, so a lack of growth, or etching, may be false even where they agree.", "doubt": "The precursor's carbon has no sink in the model's main runs, so any that stays shuts the face, and limits the growth by assumption. A lack of deposition by the precursor alone, or a window's upper end, is therefore no sign that it's stable. In the other limit, if its carbon can also become graphite with no barrier, which may be too easy, the precursor alone first goes on depositing at 300 °C in rev-vdW-DF2. Only bare C atoms and chains become graphite, so any other fragments can jam the face, and delay that by over 100 K. RuO2 leaves as fast as its vapour pressure in the model allows at 500 °C in RPBE. That rate is an upper bound, and the pressure can be several powers of ten off, so any etching, onset or end of growth there is unsure.", "rev-vdW-DF2": {"outcomes": {"50 to 75 °C": "no growth of Ru, with solid RuO2 favoured", "100 to 375 °C": "self-limited growth", "400 to 425 °C": "self-limited growth; the precursor by itself deposits more if its residues can form RuC (which is unstable to its elements at 300 °C, and so stands for an impure film)", "450 to 650 °C": "unlimited growth, with solid C favoured; the precursor by itself deposits more if its residues can form RuC (which is unstable to its elements at 300 °C, and so stands for an impure film)"}, "°C": [100, 150, 200, 250, 300, 350, 400], "Ru in a cycle": [2.5, 3.6, 3.8, 3.9, 3.9, 3.9, 4.0], "Ru from the precursor alone, with no sink for its carbon": [0, 0, 0, 0, 0.01, 0.12, 0.43], "the same if its residues can form solids": [0, 0, 0.0057, 0, 0.0053, 0.26, 1.4], "Ru from the precursor alone, if its residues can form solids, and its carbon graphite, with no barrier": [0.018, 0, 0, 0, 5.3, 5.5, 9.0], "C left in broken ligands by its first dose": [8.2, 15, 16, 15, 15, 14, 13], "at_75_°C_where_the_cycles_give_no_growth": {"left_on_each_nm2": {"O*": 16, "H*": 5.3, "RuO(tmm)*": 2.4}}}, "r²SCAN+rVV10": {"outcomes": {"50 to 125 °C": "no growth of Ru, with solid RuO2 favoured", "150 to 400 °C": "self-limited growth", "425 to 450 °C": "self-limited growth; the precursor by itself deposits more if its residues can form RuC (which is unstable to its elements at 300 °C, and so stands for an impure film)", "475 to 650 °C": "unlimited growth, with solid C favoured; the precursor by itself deposits more if its residues can form RuC (which is unstable to its elements at 300 °C, and so stands for an impure film)"}, "°C": [100, 150, 200, 250, 300, 350, 400], "Ru in a cycle": [0, 2.9, 3.7, 3.9, 3.9, 3.9, 3.9], "Ru from the precursor alone, with no sink for its carbon": [0.014, 0, 0, 0, 0, 0.042, 0.21], "the same if its residues can form solids": [0.014, 0, 0, 0, 0, 0.067, 0.51], "Ru from the precursor alone, if its residues can form solids, and its carbon graphite, with no barrier": [0.015, 0, 0, 0, 0.0056, 5.4, 6.0], "C left in broken ligands by its first dose": [7.9, 11, 16, 16, 15, 15, 14], "at_125_°C_where_the_cycles_give_no_growth": {"left_on_each_nm2": {"O*": 16, "H*": 7.6, "RuO(tmm)*": 2.4}}}, "optB88-vdW": {"outcomes": {"50 to 75 °C": "no growth of Ru, with solid RuO2 favoured", "100 to 350 °C": "self-limited growth", "375 to 650 °C": "unlimited growth, with solid C favoured; the precursor by itself deposits more if its residues can form RuC (which is unstable to its elements at 300 °C, and so stands for an impure film)"}, "°C": [100, 150, 200, 250, 300, 350, 400], "Ru in a cycle": [2.6, 3.7, 3.7, 3.9, 3.9, 3.9, 4.0], "Ru from the precursor alone, with no sink for its carbon": [0, 0, 0, 0.0052, 0.024, 0.96, 3.9], "the same if its residues can form solids": [0, 0, 0.006, 0, 0.047, 1.1, 6.3], "Ru from the precursor alone, if its residues can form solids, and its carbon graphite, with no barrier": [0, 0, 0, 0, 5.2, 5.5, 10], "C left in broken ligands by its first dose": [8.3, 16, 15, 15, 15, 14, 12], "at_75_°C_where_the_cycles_give_no_growth": {"left_on_each_nm2": {"O*": 16, "H*": 2.9, "RuO(tmm)*": 2.4}}}, "RPBE": {"outcomes": {"50 to 100 °C": "no growth of Ru, with solid RuO2 favoured", "125 to 350 °C": "self-limited growth", "375 to 400 °C": "no growth of Ru", "425 to 650 °C": "etching"}, "°C": [100, 150, 200, 250, 300, 350, 400], "Ru in a cycle": [0, 2.4, 2.1, 1.6, 1.1, 0.87, -0.081], "Ru from the precursor alone, with no sink for its carbon": [0, 0, 0, 0, 0, 0, 0], "Ru from the precursor alone, if its residues can form solids, and its carbon graphite, with no barrier": [0, 0, 5.4, 58, 910, 3600, 4700], "C left in broken ligands by its first dose": [5.5, 9.5, 9.1, 7.7, 5.0, 4.2, 4.2], "at_100_°C_where_the_cycles_give_no_growth": {"left_on_each_nm2": {"O*": 16, "RuO(tmm)*": 2.4}}}, "rev-vdW-DF2, if every adsorbate crowds every other": {"50 to 175 °C": "no growth of Ru, with solid RuO2 favoured", "200 to 225 °C": "no growth of Ru, with solid C favoured", "250 to 300 °C": "self-limited growth, with solid C favoured", "325 to 350 °C": "self-limited growth", "375 to 650 °C": "unlimited growth, with solid C favoured; the precursor by itself deposits more if its residues can form RuC (which is unstable to its elements at 300 °C, and so stands for an impure film)"}}, "one_simulated_cycle": {"about": "Cycle 3 of rev-vdW-DF2's simulation at 250 °C, on each nm². Only the largest amounts are given.", "doses": [{"dose": "Ru(tmm)(CO)3", "gases_given_off_less_taken_up": {"CO(g)": 12, "H2(g)": 9.2, "Ru(tmm)(CO)3(g)": -3.9}, "left_after_its_purge": {"CHCC*": 5.2, "O*": 3.9, "CH*": 0.085}}, {"dose": "O2", "gases_given_off_less_taken_up": {"O2(g)": -22, "CO2(g)": 16, "H2(g)": 2.6, "H2O(g)": 0.036}, "left_after_its_purge": {"O*": 16}}, {"dose": "H2", "gases_given_off_less_taken_up": {"H2(g)": -12, "H2O(g)": 12}, "left_after_its_purge": {"O*": 3.9}}]}, "simulated_window_up_to_400_°C": {"rev-vdW-DF2": "100 to 375 °C", "r²SCAN+rVV10": "150 to 400 °C", "optB88-vdW": "100 to 350 °C", "RPBE": "125 to 350 °C", "agreement": "All have one, and share 150 to 350 °C.", "rev-vdW-DF2, if every adsorbate crowds every other": "325 to 350 °C", "what the precursor's own deposition leaves of each window if its carbon can also become graphite with no barrier": {"rev-vdW-DF2": "100 to 275 °C", "r²SCAN+rVV10": "150 to 300 °C", "optB88-vdW": "100 to 275 °C", "RPBE": "125 to 175 °C"}, "caveat": "Within rev-vdW-DF2's window, a long dose of the precursor by itself favours solid C. It might go on decomposing on that solid, which the model can't show, so a real window may end far lower.", "solids_within_a_cycle": "At 250 °C rev-vdW-DF2 favours solid C after Ru(tmm)(CO)3, by 1.01 eV an atom; and RuO2 after O2, by 0.72 eV an atom. The model keeps such atoms on top, for another dose to remove, so a real film may be less pure, or that solid.", "self-limited growth, without the window's other conditions": {"rev-vdW-DF2": "100 to 400 °C", "r²SCAN+rVV10": "150 to 400 °C", "optB88-vdW": "100 to 350 °C", "RPBE": "125 to 350 °C"}}}